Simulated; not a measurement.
{"formula": "Ag2Zn(CO3)2", "space_group": "R-3", "property": "relaxed structure and formation energy", "method": {"name": "r²SCAN", "program": "dft", "known_error": "On oxides and halides in our tests, it missed measured formation enthalpies by 0.07 eV per atom and volumes by 1% on average. Its competing phases and elements may have used any of our builds. Put on one zero, their energies agreed within 0.13 meV per atom in nine of ten, but about one magnetic run in fifty ended in another state."}, "notes": ["A learned potential took the relaxation's first steps, and DFT finished it. No distortion of lower symmetry was looked for, except any that an order of spins or orbitals brings, so the crystal may be unstable against one.", "The hull is built from a list of measured and predicted phases of these elements, in the same method. Most of those were relaxed by a learned potential and then loosely by DFT, which in a few left the potential's cell as it was.", "In our tests the cohesive energies of 22 transition metals missed by 0.4 eV per atom on average, and a compound carries its elements' errors in proportion.", "The formation energy is relative to fcc Ag, hcp Zn, graphite and O₂ molecules.", "Our list of phases has no other structure of this formula, so none was compared.", "r²SCAN puts Cu's and Ag's filled d levels too high, so such a compound's gap is typically 0.8 to 1.5 eV too narrow, and can close."], "values": {"formation_energy_eV_per_atom": -1.144, "energy_above_hull_meV_per_atom": 35, "cohesive_energy_eV_per_atom": 4.73, "band_gap_eV": 1.83, "gap_is_direct": false, "least_direct_gap_eV": 2.21, "density_g_per_cm3": 5.46, "volume_Å3_per_atom": 11.09, "magnetic_order": "none", "dimensions_of_bonding": 3, "is_polar": false, "nearest_neighbours_Å": {"C–O": 1.29, "Zn–O": 2.09, "Ag–O": 2.38}, "neighbours": {"Ag": "6 O (3 at 2.38 and 3 at 2.70 Å) and 3 Ag at 3.01 Å [3 more O at 3.13 Å]", "Zn": "6 O at 2.09 Å [ZnO₆ octahedron]", "C": "3 O at 1.29 Å", "O": "1 C at 1.29 Å, 1 Zn at 2.09 Å (C–O–Zn 132°) and 2 Ag at 2.38 and 2.70 Å"}, "shortest_distances_of_other_pairs_Å": {"Ag–Zn": 3.33}, "lowest_mixture_of_other_formulas": [{"formula": "Ag2CO3", "space_group": "P2_1/m", "share_of_atoms": 0.545, "formation_energy_eV_per_atom": -0.85, "structure_is_from": "the Materials Project"}, {"formula": "ZnCO3", "space_group": "R-3c", "share_of_atoms": 0.455, "formation_energy_eV_per_atom": -1.574, "structure_is_from": "the Materials Project"}], "energy_above_that_mixture_meV_per_atom": 35}, "structure": {"cell": {"a": 4.954, "c": 17.21}, "sites": [["Ag", "6c", 0, 0, 0.1937], ["Zn", "3a", 0, 0, 0], ["C", "6c", 0, 0, 0.4036], ["O", "18f", 0.0585, 0.2842, 0.5949]], "relaxed_in": "r²SCAN", "before_relaxation": {"source": "a calculated one, made by putting other elements into a structure from the Materials Project or the Crystallography Open Database and relaxing it with the learned potential PET-OMat", "space_group": "R-3", "cell": {"a": 4.999, "c": 17.75}, "sites": [["Ag", "6c", 0, 0, 0.1934], ["Zn", "3a", 0, 0, 0], ["C", "6c", 0, 0, 0.4027], ["O", "18f", 0.0511, 0.2819, 0.5958]]}}, "notes_on_the_results": {"notes": ["Through its 6 O, Ag shares a face with 1 Zn, edges with 3 Ag, and corners with 3 Zn and 6 C. Through its 6 O, Zn shares faces with 2 Ag, and corners with 6 Ag and 6 C. Through its 3 O, C shares corners with 6 Ag and 3 Zn.", "No moments survive from a start with parallel spins.", "The band gap is indirect, from the zone-boundary point k = (0, 0.5, 1) to Γ. The least direct gap lies at Γ. Here k is in the reciprocal axes of the conventional cell."]}, "run_times": {"relaxation_and_ground_state": ["r²SCAN single point, 2 runs (11 atoms): 6 s (320 k-points) and 10 s (81 k-points, spin-polarised) on 4 vCPUs.", "r²SCAN relaxation (11 atoms, 81 k-points, 6 steps): 7 s on 4 vCPUs (Intel Xeon Gold 6455B).", "r²SCAN single point with band energies, 2 runs (11 atoms, 81 k-points): 5 s (bands at 10 k-points) and 13 s (bands at 98 k-points) on 4 vCPUs (Intel Xeon 6975P-C).", "Together these used 2.7 vCPU-minutes."]}}